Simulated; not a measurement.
{"formula": "Tl3In3SnBr8", "space_group": "R-3m", "property": "Bader charges", "method": {"name": "r²SCAN+rVV10, with Bader's analysis of the density", "program": "our DFT code", "known_error": "In our tests on over 100 crystals, our DFT code's and VASP's mean charges of an element differed by 0.01 e in the median, and by about 0.3 e at most, in perchlorates, where our DFT code's match a calculation with all the electrons."}, "notes": ["A Bader charge is not an oxidation state: in a salt it's usually smaller, and in an alloy it also counts how the atoms share the space.", "Our own script averages the atoms' charges, and gives any maximum of the density on a bond between two like atoms of a non-metal or metalloid to those atoms.", "The values leave out spin–orbit coupling.", "The remaining notes are on the crystal's structure and ground state.", "Without spin–orbit coupling, the gap in r²SCAN+rVV10 of a halide of Tl or Pb is typically about 10% too narrow.", "With spin–orbit coupling a gap in r²SCAN+rVV10 is usually too narrow, so it needn't be nearer the real one than the gap without."], "structure": {"cell": {"a": 9.255, "c": 22.788}, "sites": [["Tl", "9d", 0.5, 0, 0.5], ["In", "9e", 0.5, 0, 0], ["Sn", "3a", 0, 0, 0], ["Br", "6c", 0, 0, 0.2508], ["Br", "18h", 0.1535, 0.8465, 0.076]], "relaxed_in": "r²SCAN+rVV10", "starting_structure": "a calculated one from the Alexandria database"}, "values": {"mean_charges_e": {"Tl": 0.67, "In": 0.73, "Sn": 1.19, "Br": -0.67}, "mean_basin_volumes_Å3": {"Tl": 33.0, "In": 31.8, "Sn": 23.9, "Br": 39.2}}, "ground_state": {"method": "r²SCAN+rVV10", "program": "our DFT code", "energy_above_hull_meV_per_atom": 83, "magnetic_order": "none"}, "notes_on_the_results": {"notes": ["The basins leave out 6% of the cell, where the density is under 0.001 electrons per bohr³."]}, "run_times": {"this_property": ["Our DFT code, r²SCAN+rVV10 single point with Bader charges (15 atoms, 4×4×4 k-mesh): 48 s on 4 vCPUs (Intel Xeon)."]}}